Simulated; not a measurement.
{"formula": "TiVInC", "space_group": "P-3m1", "property": "electric field gradients and quadrupole couplings", "method": {"name": "r²SCAN", "program": "dft", "known_error": "In our tests on 74 crystals, none a known magnet or with a U, 83 quadrupole couplings lay typically 10% from the measured ones, but small ones can be far off, and in four salts with nearly degenerate d orbitals Fe's Mössbauer splittings were mostly 1.6 to 3 times too large."}, "notes": ["The gradients are for atoms at rest. Vzz is the tensor's principal value of largest size. A coupling is the size of eQVzz/h, for the isotope's tabulated quadrupole moment Q (Stone, IAEA, INDC(NDS)-0833, 2021). A site's number counts its element's sites in the structure's order.", "Spin–orbit coupling is left out, which can move the gradients at and beside In. In our tests it moved some heavy elements' by next to nothing, and Bi's in Bi₂Se₃ by over half.", "The gradients are those of the magnetic state, whose order, uneven filling of the orbitals or slight distortion can give a site a gradient or an asymmetry that the structure's symmetry forbids. Where it makes a site's atoms differ, the largest is given. An NQR line leaves out the hyperfine field of that order, which would split it."], "caution": "Some of these results are doubtful; see the notes after them.", "values": {"sites": {"Ti": {"Vzz_1e21_V_per_m2": 3.32, "asymmetry": 0.0, "isotope": "49Ti", "quadrupole_coupling_size_MHz": 19.8, "highest_NQR_line_MHz": 4.25}, "V": {"Vzz_1e21_V_per_m2": 0.76, "asymmetry": 0.0, "isotope": "51V", "quadrupole_coupling_size_MHz": 0.961, "highest_NQR_line_MHz": 0.206}, "In": {"Vzz_1e21_V_per_m2": -21.8, "asymmetry": 0.0, "Vzz_axis": "along c", "isotope": "115In", "quadrupole_coupling_size_MHz": 408, "highest_NQR_line_MHz": 67.9}, "C1": {"Vzz_1e21_V_per_m2": 0.23, "asymmetry": 0.0}, "C2": {"Vzz_1e21_V_per_m2": 0.08, "asymmetry": 0.0}}}, "structure": {"cell": {"a": 3.08, "c": 13.773}, "sites": [["Ti", "2d", "1/3", "2/3", 0.0818], ["V", "2d", "1/3", "2/3", 0.4268], ["In", "2d", "1/3", "2/3", 0.742], ["C", "1a", 0, 0, 0], ["C", "1b", 0, 0, 0.5]], "relaxed_in": "r²SCAN", "starting_structure": "a calculated one, made by putting other elements into a structure from the Materials Project or the Crystallography Open Database and relaxing it with the learned potential PET-OMat"}, "ground_state": {"method": "r²SCAN", "program": "dft", "energy_above_hull_meV_per_atom": 5, "magnetic_order": "antiferromagnetic", "kind_of_order_is_decided_in_this_method": false}, "notes_on_the_results": {"notes": ["By Löwdin's projections, In's p orbital along the axis of Vzz holds 1.06 electrons, and the two across it 0.67 each on average. These counts move charge from anions to cations, so they compare only between sites with like neighbours, and to about 0.03 electron. In our tests such counts followed large changes of a gradient, but not always those of about 10%.", "At Ti, V, C1 and C2, a coarser mesh of k-points may change the gradient by up to a quarter, or by 0.04 × 10²¹ V/m² where it is small.", "The remaining notes are on the crystal's structure and ground state.", "The magnetic order is undecided, since the lowest states are too close to rank with confidence. DFT often gives a metal weak moments that the real one lacks, so this one's may not be real."]}, "run_times": {"this_property": ["r²SCAN single point with electric field gradients, 2 runs (16 atoms, spin-polarised): 25 s (512 k-points) and 42 s (882 k-points) on 16 vCPUs (AMD EPYC).", "r²SCAN single point (16 atoms, 486 k-points, spin-polarised): 26 s on 16 vCPUs (AMD EPYC).", "Together these used 25 vCPU-minutes."]}}